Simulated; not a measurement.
{"material": "amorphous Al₅₇Hf₄₃ oxynitride with 5% N", "family": "amorphous high-κ oxides", "design": {"base": "Hf", "second": "Al", "second_percent": 57, "third": null, "third_percent": 0, "fourth": null, "fourth_percent": 0, "nitrogen": 5}, "nominal_atomic_percent": {"Al": 21.32, "Hf": 16.09, "N": 3.13, "O": 59.46}, "method": "The learned potential PET-MAD-S 1.6 cooled 6 melts of about 99 atoms (starting temperature 3800 to 4300 K) at 84 to 94 K/ps, with its pressure corrected to DFT's, to 45% of their starting temperature, and then to 300 K in a few ps. r²SCAN+rVV10 then relaxed each glass's atoms and volume at 0 K. Springs kept the hot anions from pairing. So fast a quench leaves more disorder than a real glass has, and the composition may really crystallise or unmix. VASP then calculated the cells in r²SCAN+rVV10 at one k-point, without spin. A cell counts as relaxed if no force is over 0.15 eV/Å. A learned potential proposes how the ions follow a strain or a field, and directions in which it slides are pinned. That can leave one cell's modulus a fifth too high. The moduli are Voigt's averages, an upper bound. Neighbours are counted within 1.32 times the cation's usual distance to its three nearest anions, and their means are over the cations. The mean bond length averages each kind of bond's median. The formation energy is from the elements' crystals and molecules, whose runs had their own cutoff and k-meshes, with no correction. The electrons' responses are plain r²SCAN's. The spectrum is of independent electrons on a finer mesh, with the empty bands raised by HSE06's shift. Tauc's line is fitted where α is 30,000 to 200,000 per cm, and no gap is given where it ends well below the cells' lowest transitions. The index is at 633 nm, from ε∞ in a finite field, with that spectrum's dispersion.", "check_against_measurements": {"summary": "Against measurements on dense films and bulk glasses of oxides and oxynitrides, this method's mean error, and its root-mean-square error in a change, were: density 1% low and 5% (45 cases); Young's modulus 18% low and 21% (29 cases); index 1% high and 3% (34 cases); dielectric constant κ 3% low and 37% (76 cases); Tauc gap 13% low and 23% (31 cases, and 1 with no value). Over amorphous materials of all sorts, they were 1% high and 2% for 50 bond lengths, and 1% high and 13% for 53 coordination numbers. No formation energy or thermal conductivity was compared.", "properties": {"density": {"bar": "met", "least_change_taken_as_resolved": "12%"}, "Young's modulus": {"bar": "missed, with an error in a change of 21% (23% among films), against a bar of 11% and 64% for predicting no change", "least_change_taken_as_resolved": "26%"}, "refractive index": {"bar": "missed, with an error in a change of 4.1% among films, against a bar of 3.5% and 19% for predicting no change", "least_change_taken_as_resolved": "7%"}, "dielectric constant κ": {"bar": "missed, with an error in a change of 37% (45% among films), against a bar of 15% and 90% for predicting no change", "least_change_taken_as_resolved": "57%"}, "Tauc gap": {"bar": "missed, with an error in a change of 23%, against a bar of 9% and 39% for predicting no change", "least_change_taken_as_resolved": "26%"}, "mean bond length": {"bar": "missed, with an error in a change of 2.7% among films, against a bar of 2% and 22% for predicting no change", "least_change_taken_as_resolved": "4%"}, "mean coordination number": {"bar": "missed, with an error in a change of 13% (15% among films), against a bar of 10% and 69% for predicting no change", "least_change_taken_as_resolved": "17%"}}}, "density_g_per_cm3": {"mean": 6.463, "standard_error": 0.073, "cells": 6}, "youngs_modulus_gpa": {"mean": 163.388, "standard_error": 4.32, "cells": 6}, "refractive_index": {"mean": 1.915, "standard_error": 0.011, "cells": 4}, "static_dielectric_constant": {"mean": 13.793, "standard_error": 0.492, "cells": 4}, "tauc_gap_ev": {"mean": 5.248, "standard_error": 0.142, "cells": 4}, "mean_coordination": {"mean": 5.444, "standard_error": 0.072, "cells": 6}, "mean_bond_length_angstrom": {"mean": 1.969, "standard_error": 0.005, "cells": 6}, "formation_energy_ev_per_atom": {"mean": -3.339, "standard_error": 0.009, "cells": 6}, "reuss_lower_bound_on_youngs_modulus_gpa": 154.329, "neighbours": {"Al": {"N": {"number": 0.276, "median_distance_angstrom": 1.862}, "O": {"number": 4.394, "median_distance_angstrom": 1.814}}, "Hf": {"N": {"number": 0.375, "median_distance_angstrom": 2.079}, "O": {"number": 6.094, "median_distance_angstrom": 2.117}}, "N": {"Al": {"number": 1.842, "median_distance_angstrom": 1.862}, "Hf": {"number": 1.895, "median_distance_angstrom": 2.079}}, "O": {"Al": {"number": 1.576, "median_distance_angstrom": 1.814}, "Hf": {"number": 1.653, "median_distance_angstrom": 2.117}}}, "spectrum": {"note": "Near and below the gap it includes the defect states that so fast a quench leaves.", "photon_energy_ev": [4.2, 4.7, 5.2, 5.7, 6.2, 6.7, 7.2, 7.7, 8.2], "epsilon_2": [0.0, 0.001, 0.027, 0.193, 0.578, 1.306, 1.942, 2.908, 3.478]}, "notes_on_the_results": {"remarks": ["HSE06's highest filled and lowest empty levels at Γ, which may be a defect's, lie 4.75, 4.91, 5.37, 4.66 eV apart in the cells. It puts the six levels on each side of the gap 1.07 eV further apart, on average, than r²SCAN does.", "Tauc's line is fitted to the cells' mean r²SCAN spectrum of independent electrons, raised by that much, where α is 30,000 to 200,000 cm⁻¹. α first reaches 10,000 cm⁻¹ at 5.55 eV and 100,000 cm⁻¹ at 6.35 eV.", "The cells' own indices are 1.911, 1.932, 1.885, 1.930, and those cells' mean density is 6.446 g/cm³."]}, "run_times": ["melt and quench on the learned potential PET-MAD-S 1.6 (with VASP's single points, to correct its pressure), 6 runs (99 to 101 atoms): 4,704 to 6,705 s each on 4 vCPUs (AMD EPYC).", "r²SCAN+rVV10 relaxation in VASP, 6 runs (99 to 101 atoms): 204 to 546 s each on 16 vCPUs (AMD EPYC, Intel Xeon).", "r²SCAN response to a field in VASP, 4 runs (99 atoms): 622 to 1,329 s each on 16 vCPUs (AMD EPYC, Intel Xeon).", "r²SCAN+rVV10 force constants in VASP, 4 runs (99 atoms): 482 to 1,234 s each on 16 vCPUs (AMD EPYC, Intel Xeon).", "r²SCAN+rVV10 elastic constants in VASP, 6 runs (99 to 101 atoms): 681 to 1,773 s each on 16 vCPUs (AMD EPYC, Intel Xeon).", "HSE06 levels in VASP, 4 runs (99 atoms): 146 to 215 s each on 16 vCPUs (AMD EPYC, Intel Xeon).", "r²SCAN optical spectrum in VASP, 4 runs (99 atoms): 379 to 750 s each on 16 vCPUs (AMD EPYC, Intel Xeon)."]}